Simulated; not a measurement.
{"material": "amorphous In₆₆Ga₂₃Sn₁₁ oxide", "family": "amorphous oxide semiconductors", "design": {"base": "In", "second": "Sn", "second_percent": 11, "third": "Ga", "third_percent": 23, "fourth": null, "fourth_percent": 0}, "nominal_atomic_percent": {"Ga": 9.0, "In": 25.83, "O": 60.86, "Sn": 4.31}, "method": "One cell of this glass, which learned potentials quenched from the melt and DFT then relaxed. One cell's values scatter about the glass's. Springs kept the hot anions from pairing. So fast a quench leaves more disorder than a real glass has, and the composition may really crystallise or unmix. VASP then calculated the cells in r²SCAN+rVV10 at one k-point, without spin. A cell counts as relaxed if no force is over 0.15 eV/Å. A learned potential proposes how the ions follow a strain or a field, and directions in which it slides are pinned. That can leave one cell's modulus a fifth too high. The moduli are Voigt's averages, an upper bound. Neighbours are counted within 1.32 times the cation's usual distance to its three nearest anions, and their means are over the cations. The mean bond length averages each kind of bond's median. The formation energy is from the elements' crystals and molecules, whose runs had their own cutoff and k-meshes, with no correction. The electrons' responses are plain r²SCAN's. ε∞ is from our DFT code, by perturbation theory on a 3×3×3 mesh, with the cells as VASP had relaxed them. The ions' part of κ is VASP's, with Born charges from a finite field at one k-point. The spectrum is VASP's, of independent electrons on a 3×3×3 mesh, with the empty bands raised by HSE06's shift. Tauc's line is fitted where α is 30,000 to 200,000 per cm, and no gap is given where it ends well below the cells' lowest transitions. The index is at 633 nm, from our DFT code's ε∞, with that spectrum's dispersion.", "check_against_measurements": {"summary": "Against measurements on dense films and bulk glasses of oxides and oxynitrides, this method's mean error, and its root-mean-square error in a change, were: density 1% low and 5% (45 cases); Young's modulus 18% low and 21% (29 cases); index 1% high and 3% (34 cases); dielectric constant κ 3% low and 37% (76 cases); Tauc gap 13% low and 23% (31 cases, and 1 with no value). Over amorphous materials of all sorts, they were 1% high and 2% for 50 bond lengths, and 1% high and 13% for 53 coordination numbers. No formation energy or thermal conductivity was compared. Those cases had ε∞ from VASP's finite field at one k-point, so the index and κ with our DFT code's ε∞ haven't been compared with measurements.", "properties": {"density": {"bar": "met", "least_change_taken_as_resolved": "12%"}, "Young's modulus": {"bar": "missed, with an error in a change of 21% (23% among films), against a bar of 11% and 64% for predicting no change", "least_change_taken_as_resolved": "26%"}, "refractive index": {"bar": "missed, with an error in a change of 4.1% among films, against a bar of 3.5% and 19% for predicting no change", "least_change_taken_as_resolved": "7%"}, "dielectric constant κ": {"bar": "missed, with an error in a change of 37% (45% among films), against a bar of 15% and 90% for predicting no change", "least_change_taken_as_resolved": "57%"}, "mean bond length": {"bar": "missed, with an error in a change of 2.7% among films, against a bar of 2% and 22% for predicting no change", "least_change_taken_as_resolved": "4%"}, "mean coordination number": {"bar": "missed, with an error in a change of 13% (15% among films), against a bar of 10% and 69% for predicting no change", "least_change_taken_as_resolved": "17%"}}}, "atoms_in_the_cell": {"Ga": 9, "In": 25, "O": 59, "Sn": 4}, "density_g_per_cm3": 6.54, "youngs_modulus_gpa": 109.694, "mean_coordination": 5.342, "mean_bond_length_angstrom": 2.084, "formation_energy_ev_per_atom": -1.823, "static_dielectric_constant": 16.516, "refractive_index": 2.147, "bulk_modulus_gpa": 110.56, "shear_modulus_gpa": 41.095, "electronic_dielectric_constant": 4.341, "hse06_gap_between_levels_at_gamma_ev": 2.269, "failures": [], "structure_from_the_learned_potential": {"cubic_cell_side_angstrom": 10.773, "positions_angstrom": {"Ga": [[0.412, 0.051, 1.261], [3.07, 6.323, 6.037], [6.208, 6.735, 5.25], [1.574, 6.423, 1.06], [4.267, 6.92, 9.898], [4.107, 6.431, 2.776], [5.176, 1.643, 2.355], [5.447, 4.856, 8.153], [10.418, 10.553, 4.393]], "In": [[2.475, 0.767, 6.055], [9.836, 3.781, 2.054], [2.675, 0.896, 9.436], [6.192, 10.015, 9.586], [7.606, 6.996, 8.289], [4.925, 9.273, 3.853], [7.051, 7.075, 1.243], [1.928, 8.652, 3.673], [3.913, 9.722, 0.763], [1.985, 2.154, 2.795], [5.437, 1.749, 8.137], [2.232, 3.99, 8.314], [9.758, 1.293, 6.945], [9.808, 7.031, 3.116], [7.92, 10.149, 1.886], [7.145, 9.629, 6.25], [9.634, 9.714, 9.338], [1.575, 8.492, 8.956], [4.404, 3.659, 5.13], [4.238, 4.194, 0.497], [10.75, 2.657, 10.087], [0.389, 4.358, 5.26], [9.996, 7.784, 6.307], [7.725, 1.327, 4.298], [4.038, 9.036, 7.22]], "O": [[2.432, 7.12, 10.337], [0.267, 4.448, 8.99], [10.759, 8.742, 4.558], [2.2, 4.652, 6.304], [10.672, 7.932, 10.119], [8.373, 8.222, 2.381], [10.454, 1.007, 8.846], [7.776, 9.147, 8.497], [0.811, 7.595, 2.223], [1.838, 10.279, 0.083], [1.175, 10.69, 2.966], [3.711, 2.516, 1.651], [0.692, 3.724, 3.365], [3.169, 9.758, 5.141], [7.724, 1.885, 6.354], [2.099, 2.767, 10.003], [6.826, 1.191, 1.515], [3.035, 2.211, 4.618], [9.616, 6.47, 7.887], [0.03, 5.35, 0.816], [5.906, 2.455, 3.91], [3.8, 5.045, 9.196], [5.57, 6.724, 8.54], [5.57, 10.54, 7.43], [5.805, 7.252, 3.444], [4.342, 0.031, 2.512], [4.618, 0.626, 10.159], [2.906, 5.362, 1.721], [9.243, 0.439, 3.151], [10.765, 9.171, 7.664], [7.201, 5.087, 5.037], [7.791, 7.58, 6.118], [9.828, 3.446, 6.53], [2.879, 6.82, 4.311], [5.137, 6.326, 0.715], [0.412, 1.958, 1.301], [0.501, 1.044, 5.498], [4.802, 5.662, 6.154], [4.908, 4.815, 3.439], [3.598, 8.303, 2.31], [4.31, 8.797, 9.577], [2.47, 10.258, 7.918], [6.717, 10.277, 4.197], [5.601, 3.334, 9.62], [5.604, 3.382, 6.851], [9.559, 10.421, 0.502], [5.385, 8.365, 5.81], [8.935, 3.276, 0.17], [3.257, 2.073, 7.605], [8.158, 6.525, 10.294], [7.256, 1.14, 9.288], [6.374, 9.154, 0.726], [8.3, 5.518, 2.339], [2.646, 7.461, 7.38], [6.233, 3.744, 1.319], [10.262, 6.159, 4.937], [9.011, 10.441, 5.833], [7.368, 4.845, 8.07], [8.5, 3.154, 3.564]], "Sn": [[10.043, 6.037, 9.811], [6.864, 4.286, 3.159], [7.114, 2.505, 10.747], [7.851, 3.868, 6.466]]}}, "structure_relaxed_by_dft": {"cubic_cell_side_angstrom": 10.768, "positions_angstrom": {"Ga": [[0.406, 0.037, 1.253], [3.054, 6.312, 6.04], [6.202, 6.725, 5.249], [1.569, 6.444, 1.06], [4.258, 6.908, 9.862], [4.089, 6.418, 2.786], [5.174, 1.644, 2.358], [5.458, 4.845, 8.156], [10.416, 10.561, 4.381]], "In": [[2.474, 0.768, 6.052], [9.831, 3.773, 2.059], [2.665, 0.905, 9.428], [6.193, 10.005, 9.573], [7.612, 6.988, 8.281], [4.926, 9.266, 3.841], [7.032, 7.064, 1.25], [1.928, 8.665, 3.669], [3.921, 9.709, 0.758], [1.985, 2.145, 2.786], [5.432, 1.745, 8.134], [2.232, 3.993, 8.311], [9.753, 1.282, 6.96], [9.802, 7.02, 3.115], [7.905, 10.137, 1.89], [7.145, 9.618, 6.24], [9.623, 9.714, 9.336], [1.57, 8.514, 8.959], [4.393, 3.649, 5.137], [4.229, 4.197, 0.498], [10.758, 2.673, 10.089], [0.383, 4.329, 5.256], [10.007, 7.775, 6.302], [7.726, 1.324, 4.303], [4.033, 9.032, 7.207]], "O": [[2.42, 7.114, 10.313], [0.282, 4.466, 9.011], [10.758, 8.743, 4.565], [2.193, 4.635, 6.298], [10.66, 7.943, 10.127], [8.37, 8.215, 2.376], [10.485, 1.013, 8.853], [7.774, 9.141, 8.483], [0.803, 7.624, 2.223], [1.839, 10.258, 0.073], [1.182, 10.687, 2.966], [3.706, 2.522, 1.652], [0.696, 3.711, 3.36], [3.17, 9.757, 5.138], [7.715, 1.879, 6.368], [2.12, 2.783, 10.012], [6.822, 1.179, 1.504], [3.03, 2.205, 4.611], [9.629, 6.476, 7.891], [0.014, 5.363, 0.842], [5.906, 2.447, 3.922], [3.799, 5.045, 9.18], [5.575, 6.733, 8.504], [5.57, 10.537, 7.413], [5.806, 7.239, 3.427], [4.33, 0.029, 2.511], [4.617, 0.626, 10.136], [2.89, 5.358, 1.723], [9.24, 0.449, 3.132], [10.75, 9.181, 7.658], [7.202, 5.079, 5.04], [7.796, 7.569, 6.11], [9.83, 3.439, 6.558], [2.872, 6.828, 4.312], [5.132, 6.307, 0.686], [0.413, 1.951, 1.292], [0.5, 1.064, 5.5], [4.794, 5.653, 6.148], [4.9, 4.805, 3.446], [3.591, 8.29, 2.299], [4.305, 8.794, 9.553], [2.466, 10.261, 7.905], [6.722, 10.264, 4.175], [5.606, 3.336, 9.616], [5.604, 3.378, 6.85], [9.537, 10.41, 0.502], [5.381, 8.363, 5.797], [8.93, 3.276, 0.171], [3.256, 2.084, 7.592], [8.146, 6.526, 10.293], [7.267, 1.139, 9.28], [6.347, 9.147, 0.728], [8.286, 5.512, 2.343], [2.636, 7.458, 7.387], [6.221, 3.722, 1.334], [10.269, 6.144, 4.936], [9.002, 10.45, 5.817], [7.393, 4.83, 8.081], [8.504, 3.153, 3.583]], "Sn": [[10.038, 6.048, 9.822], [6.86, 4.282, 3.165], [7.114, 2.504, 10.743], [7.858, 3.861, 6.465]]}}, "run_times": ["r²SCAN response to a field in our DFT code, 4 runs (97 to 100 atoms): 27 to 35 s each on one H100."]}